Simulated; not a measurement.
{"what": "The passage of one Bi atom through graphene with a divacancy.", "series": ["Metals through graphene with a divacancy (the metal changes)", "Bi through openings in graphene (the opening changes)", "Bi through sheets with a divacancy (the sheet changes)"], "method": "Plane-wave PAW DFT in our DFT code, with a smooth cutoff about 390 eV, Gaussian smearing of 0.05 eV, a dipole correction and a search for lower electronic states at each minimum and top. Structures, and every value that names no other method, are from r²SCAN+rVV10 on a shifted 2×2 k-mesh, at its own lattice constant. The values of HSE06+rVV10, rev-vdW-DF2, RPBE are single points at those structures, and not their own minima or saddles. HSE06's rVV10 has our DFT code's own fitted damping. RPBE has no dispersion. Each value under energies includes the change that r²SCAN+rVV10 gave on a shifted 4×4 k-mesh. The periodic cell is neutral, with one guest, and the sheet free-standing, with no substrate, metal film or field. Energies are static, with no zero-point or thermal terms, and with collinear spin and no spin–orbit coupling.", "search": "The learned potential PET-MAD-S 1.6 proposed the structures: it dropped the atom on up to ten spots of each face (or of one, where they're alike) and put it at 16 random places in the sheet, all within 2.5 Å of the defect's middle, and relaxed 10 ways through, of which 1 had its minima relaxed in DFT. The minima and tops given here were then relaxed in r²SCAN+rVV10, with every atom free and the cell fixed, the tops by a climbing elastic band. The atom was also dropped into the widest channel in r²SCAN+rVV10 itself. The path is the lowest over all those hops, which may be joined through copies by symmetry. Hops that looked far lower than the highest weren't climbed. No path was tried on which the atom stays behind in place of one of the sheet's, so a lower route may exist.", "lab_check": "The barriers are unchecked, as we found no measured one for a metal's passage through a known opening. Against related measurements, mostly on supported sheets or bulk crystals, r²SCAN+rVV10 missed two of our marks. Taking a top under the free atom's energy plus 0.3 eV as passable, it gave 4 of 5 reported outcomes (3 of them inferred with DFT's help), but not the only one that was blocked, Au at bilayer silica. For K on graphene it gave a binding 46% (0.46 eV) stronger, and a height just over 7% lower, than those on graphite, against marks of 25% and 7%. It met our marks on 6 bond lengths in graphene's holes (1.2% off on average; 4 are EXAFS fits of N-doped carbon powders) and on adatoms' sites and magnetism (5 of 6 right, but not Co's site).", "known_errors": "The search can miss a lower path or minimum. A second one, with other random starts and twice the effort, moved 5 of 58 random cases' barriers by over 0.1 eV: one down by 0.4 eV (53%), and four up by 8 to 14%. Another learned potential led DFT to a barrier over 0.1 eV lower in 2 of 27 (by 4 to 5%), and to such a deeper minimum in 1 of 28 (by 7% of its binding). Cells about twice as large moved 10 barriers by 0.05 eV on average (1.5% of their mean, but 45% of the smallest), and their binding energies by up to 7%, though the cases that depend most on the k-mesh weren't among them. In 4 cases VASP, on the same structures, differed by up to 0.02 eV in the barrier (at most 8%) and up to 0.13 eV in the binding energy (29% of that one).", "definitions": "A minimum counts if the guest has pulled none of the sheet's atoms from its place and lies within 3.3 Å of the defect's axis, or else only where no other was found. A landing is the lowest such one that an atom dropped from that side relaxed into, which can lie within the sheet, or at which the proposed paths stopped at over 0.5 Å from the middle on that side, if the way from there has the same top. A barrier is the path's top over that landing, so it leaves out the energy to get away again afterwards. The binding energy is the free atom's and the empty sheet's, less that of the deepest minimum that counts, which needn't lie on the path. A height is over the sheet's middle plane, as that lies about the atom. The solid metal is rhombohedral Bi.", "empty_sheet": {"cell": "C70", "unstrained_lattice_constant_A": 2.455, "faces_are_alike": true, "widest_straight_channel_radius_to_the_nuclei_A": 1.77, "buckling_A": 0.01, "cell_moment_muB": {"r²SCAN+rVV10": 0.0, "HSE06+rVV10": 0.0, "rev-vdW-DF2": 0.0, "RPBE": 0.0}, "work_function_of_the_upper_face_eV": 4.47, "about": "This is the lowest form that was found from starts near the plain cut. One whose atoms have hopped to other sites could be lower.", "largest_move_as_the_opening_relaxed_A": 0.34}, "free_atom_moment_muB": {"r²SCAN+rVV10": 3.0, "HSE06+rVV10": 3.0, "rev-vdW-DF2": 3.0, "RPBE": 3.0}, "outcome": "In r²SCAN+rVV10 the opening holds the atom 3.0 eV more tightly than the perfect sheet does, so getting away costs more than passing.", "energies": {"barrier_from_above_eV": {"r²SCAN+rVV10": 2.52, "HSE06+rVV10": 2.31, "rev-vdW-DF2": 2.55, "RPBE": 2.71}, "binding_energy_eV": {"r²SCAN+rVV10": 3.17, "HSE06+rVV10": 3.38, "rev-vdW-DF2": 2.95, "RPBE": 1.89}, "top_over_the_free_atom_eV": {"r²SCAN+rVV10": -0.65, "HSE06+rVV10": -1.07, "rev-vdW-DF2": -0.4, "RPBE": 0.81}, "deepest_minimum_over_the_solid_metal_eV": {"r²SCAN+rVV10": -0.62}, "top_over_the_solid_metal_eV": {"r²SCAN+rVV10": 1.89}, "deepest_minimum_over_an_adatom_on_the_perfect_sheet_eV": {"r²SCAN+rVV10": -2.99, "HSE06+rVV10": -3.18, "rev-vdW-DF2": -2.77, "RPBE": -2.01}, "top_over_an_adatom_on_the_perfect_sheet_eV": {"r²SCAN+rVV10": -0.48, "HSE06+rVV10": -0.87, "rev-vdW-DF2": -0.21, "RPBE": 0.7}}, "agreement": {"barrier_from_above": "The 4 functionals span 0.40 eV (16% of r²SCAN+rVV10's value), and agree on the sign.", "binding_energy": "The 4 functionals span 1.49 eV (47% of r²SCAN+rVV10's value), and agree on the sign.", "top_over_the_free_atom": "The 4 functionals span 1.88 eV (289% of r²SCAN+rVV10's value), and differ in sign."}, "rates": {"about": "log₁₀ of the passages a second of an atom at the upper landing, by Arrhenius's law with an assumed, and not calculated, attempt frequency of 10¹³ per second. It leaves out getting away on the far side, and the atom's leaving by easier ways.", "at_100_C": {"r²SCAN+rVV10": -21.0, "HSE06+rVV10": -18.2, "rev-vdW-DF2": -21.4, "RPBE": -23.6, "spread_in_decades": 5.4}, "at_400_C": {"r²SCAN+rVV10": -5.9, "HSE06+rVV10": -4.3, "rev-vdW-DF2": -6.1, "RPBE": -7.3, "spread_in_decades": 3.0}}, "landing_from_above": {"height_A": 1.32, "nearest_neighbours_A": {"C": [2.28, 2.28, 2.28, 2.28]}, "guest_hirshfeld_moment_muB": 0.02, "guest_bader_charge_e": 1.14, "sheet_bonds_opened": ["C–C from 1.81 to 2.74 Å", "C–C from 1.81 to 2.74 Å"], "largest_move_of_a_sheet_atom_A": 0.65, "cell_moment_muB": {"r²SCAN+rVV10": 1.0, "HSE06+rVV10": 1.0, "rev-vdW-DF2": 1.0, "RPBE": 1.0}, "work_function_of_the_upper_face_eV": 4.18}, "top_of_the_path": {"height_A": -0.0, "nearest_neighbours_A": {"C": [2.08, 2.08, 2.09, 2.09]}, "guest_hirshfeld_moment_muB": 0.2, "guest_bader_charge_e": 1.31, "sheet_bonds_opened": ["C–C from 1.81 to 2.96 Å", "C–C from 1.81 to 3.05 Å"], "largest_move_of_a_sheet_atom_A": 0.78, "cell_moment_muB": {"r²SCAN+rVV10": 1.0, "HSE06+rVV10": 1.0, "rev-vdW-DF2": 0.99, "RPBE": 1.0}, "work_function_of_the_upper_face_eV": 4.23, "energy_of_bending_the_sheet_alone_eV": 3.93}, "path": {"about": "From above to below, in r²SCAN+rVV10, without the finer mesh. Energies count from the landing from above, and the images' include the smearing's entropy.", "steps": [{"minimum_eV": 0.0, "height_A": 1.32, "nearest_neighbours_A": {"C": [2.28, 2.28, 2.28, 2.28]}}, {"hop": "climbed", "top_eV": 2.51, "images_height_A": [1.32, 1.22, -0.0, -1.15, -1.28, -1.32], "images_eV": [0.0, 0.28, 2.51, 0.45, 0.11, 0.0], "images_cell_moment_muB": [1.0, 1.0, 1.0, 1.0, 1.0, 1.0]}, {"minimum_eV": 0.0, "height_A": -1.32, "nearest_neighbours_A": {"C": [2.28, 2.28, 2.28, 2.28]}}], "crosses_this_far_from_the_axis_A": 0.0}, "structures": {"about": "Cartesian positions in Å, from r²SCAN+rVV10, of the guest and of 24 of the sheet's atoms about its way.", "cell": [[14.728, 0.0, 0.0], [-7.364, 12.755, 0.0], [0.0, 0.0, 14.0]], "empty": ["C -1.94 2.46 0.00", "C -0.87 1.54 0.00", "C -1.89 3.87 0.00", "C 1.89 -3.87 0.01", "C 0.87 -1.54 0.00", "C 1.94 -2.46 0.00", "C 1.77 0.02 0.00", "C 3.10 -0.45 0.00", "C 0.43 2.20 0.00", "C 1.69 1.48 0.00", "C 0.53 3.72 0.00", "C 3.20 -1.84 0.01", "C 4.29 0.30 0.00", "C 2.95 2.32 0.00", "C 4.23 1.71 0.00", "C -4.29 -0.30 0.00", "C -2.95 -2.32 0.00", "C -3.10 0.45 0.00", "C -1.77 -0.02 0.00", "C -3.20 1.84 0.00", "C -0.53 -3.72 0.00", "C 0.64 -4.52 0.00", "C -1.69 -1.48 0.00", "C -0.43 -2.20 0.00"], "landing_from_above": ["Bi 0.00 0.01 1.58", "C -1.80 2.49 0.29", "C -0.54 1.89 0.42", "C -1.83 3.90 0.09", "C 1.83 -3.91 0.10", "C 0.54 -1.89 0.44", "C 1.80 -2.49 0.30", "C 1.91 0.48 0.42", "C 3.06 -0.32 0.29", "C 0.64 2.55 0.15", "C 1.89 1.83 0.15", "C 0.63 3.94 -0.08", "C 3.04 -1.76 0.30", "C 4.29 0.37 0.08", "C 3.10 2.51 -0.08", "C 4.31 1.78 -0.05", "C -4.29 -0.37 0.10", "C -3.10 -2.52 -0.06", "C -3.06 0.32 0.30", "C -1.91 -0.48 0.44", "C -3.04 1.76 0.30", "C -0.63 -3.95 -0.06", "C 0.61 -4.63 -0.03", "C -1.89 -1.84 0.17", "C -0.64 -2.56 0.17"], "top_of_the_path": ["Bi 0.02 -0.01 -0.01", "C -1.80 2.51 -0.17", "C -0.51 1.98 -0.26", "C -1.83 3.93 -0.24", "C 1.83 -3.92 0.28", "C 0.55 -1.95 0.56", "C 1.81 -2.49 0.28", "C 1.97 0.50 -0.58", "C 3.07 -0.32 -0.29", "C 0.68 2.62 -0.53", "C 1.93 1.89 -0.62", "C 0.65 4.01 -0.49", "C 3.01 -1.74 0.00", "C 4.31 0.38 -0.28", "C 3.14 2.56 -0.51", "C 4.34 1.80 -0.37", "C -4.32 -0.38 0.23", "C -3.15 -2.57 0.49", "C -3.07 0.30 0.15", "C -1.97 -0.55 0.23", "C -3.01 1.74 -0.01", "C -0.65 -4.00 0.51", "C 0.61 -4.66 0.37", "C -1.93 -1.90 0.51", "C -0.67 -2.61 0.60"]}, "run_times": ["relaxation with r²SCAN+rVV10 in our DFT code (2 atoms): 4 s on 8 vCPUs (AMD EPYC).", "starting structures, relaxed by the learned potential PET-MAD-S 1.6 (70 atoms): 71 s on 4 vCPUs (AMD EPYC).", "r²SCAN+rVV10 relaxations in our DFT code, with searches for lower electronic states, 21 runs (70 to 71 atoms): 85 to 205 s each on 16 vCPUs (AMD EPYC).", "a search for resting places and paths, by the learned potential PET-MAD-S 1.6 (71 atoms): 503 s on 8 vCPUs (AMD EPYC).", "r²SCAN+rVV10 climbing elastic band in our DFT code, with a search for lower electronic states at its top (71 atoms): 837 s on 16 vCPUs (AMD EPYC).", "single points in our DFT code, with searches for lower electronic states, by r²SCAN+rVV10, rev-vdW-DF2, RPBE, 4 runs (1 to 71 atoms): 38 to 774 s each on 16 vCPUs (AMD EPYC).", "HSE06+rVV10 single point in our DFT code, started from r²SCAN+rVV10's, with searches for lower electronic states, 4 runs (1 to 71 atoms): 12 to 32 s each on one H200.", "single points in our DFT code, with searches for lower electronic states, by r²SCAN+rVV10 (70 atoms): 143 s on 16 vCPUs (AMD EPYC).", "r²SCAN+rVV10 relaxation of the solid metal in our DFT code (2 atoms): 11 s on 8 vCPUs (AMD EPYC)."]}